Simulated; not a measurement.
{"material": "ZrZn₂ on AlN(0001)", "family": "contacts to nitride semiconductors", "design": {"semiconductor": "AlN", "face": "(0001)", "contact": "ZrZn2"}, "name": "ZrZn₂ on AlN(0001)", "semiconductor": "AlN", "semiconductor_face": "(0001)", "contact": "ZrZn2", "contact_structure": "relaxed from COD 1540924", "contact_space_group": "Fd-3m", "spin": "none, so any magnetic order is left out", "terminating_element": null, "segregated_element": null, "method": "Periodic cells of alternating semiconductor and contact, each with two interfaces and its own orientation of the contact, which takes the strain. The learned potential PET-MAD chose each cell's endings and arrangement. Our DFT code then relaxed all but the semiconductor's middle in r²SCAN (PAW, 480 eV). A barrier joins r²SCAN's Fermi level to the bulk's HSE06 band edges through the electrostatic potential in that middle, with spin–orbit coupling in the valence edge. It is the named face's, and the interface energy is the mean of that face's and the opposite one's. The interface energy is against the bulk semiconductor and the strained contact, whose strain energy is the learned potential's, at the chemical potentials given, which are in the middle of any range that is left free, and against the pure element for any added atoms. That with no reservoir has each cell at the potentials that favour it least, of those that the two crystals allow. A relaxation has settled once its forces are under 0.12 eV/Å and the next step promises under 0.03 eV, or once they are under 0.35 eV/Å and two steps have gained under 0.03 eV.", "check_against_measurements": {"summary": "This method failed its comparison with measurements on such contacts. Against published electron barriers of 13 contacts on GaN and AlN, it was 1.16 eV off (root mean square), though studies of n-type and p-type layers differ by more than that among themselves. Within one study, the difference between two contacts was 1.00 eV off, which is worse than the 0.42 eV of predicting none. AlGaN₂, BN, most compounds and interface energies are unchecked. That comparison came before the search was made to favour stoichiometric faces, and a rerun of most of its cases was still worse than predicting none. The calculated gaps of GaN and AlN are 3.15 and 5.61 eV, against a measured 3.43 (Liu et al., MRS Proceedings) and 6.02 (Physical Review B 82, 075208, 2010). So these values are this method's, and aren't known to be a real contact's.", "properties": {}}, "notes": ["with one cell, the barrier is that of the arrangement found, and another search could give a different one", "on this polar face the barrier is rough, as the potential's slope in the semiconductor's middle is followed in a straight line to the face", "every interface is clean and at 0 K; the search lets the outer 3 to 4 Å of each crystal mix, which for a reactive metal can take up most or all of the contact, as that may be only 11 Å thick", "the search is short and can miss the lowest arrangement, and the barriers have no image lowering or band bending", "the k-mesh is shifted to leave out the zone's centre, so states at a band's very edge aren't sampled; a negative barrier means that the Fermi level lies in the band, and its size is rough", "VASP supplied the band edges' small steps from the k-mesh to the true extrema, and the spin–orbit shift", "in choosing the cells, any more or less N than a stoichiometric face has was priced at whichever end of the semiconductor's range of chemical potentials favours it least", "the search could add or remove outer atoms, so the element that meets the contact needn't be the one that usually ends this face"], "electron_barrier_eV": 2.14, "hole_barrier_eV": 3.46, "hse06_band_gap_eV": 5.61, "interface_energy_J_per_m2": 0.89, "interface_energy_with_no_reservoir_J_per_m2": 1.49, "values_are": "means over the cells", "cells_without_a_result": 0, "barrier_standard_error_eV": 0.27, "barrier_standard_error_is": "from the 0.27 eV by which such a contact's cells usually scatter", "chemical_potentials_against_the_elements_eV": {"Al": -1.63, "N": -1.63, "Zr": -0.5, "Zn": -0.25}, "cells": [{"contact_face": "(111)", "contact_strains_percent": [3.6, 3.6], "area_angstrom2": 25.1, "formula": "Al26N27Zn13Zr6", "electron_barrier_eV": 2.14, "hole_barrier_eV": 3.46, "interface_energy_J_per_m2": 0.89, "rough_electron_barrier_at_the_opposite_face_eV": 3.0, "k_mesh": [6, 6, 1], "largest_force_eV_per_angstrom": 0.022, "relaxation_settled": true, "thickest_mixed_layer_angstrom": 0.0, "contact_atoms": 19, "contact_atoms_over_3.6_angstrom_from_the_semiconductors": 12, "structure_from_the_learned_potential": {"lattice_angstrom": [[0.0, 5.38, 0.0], [-4.659, -2.69, 0.0], [0.011, 1.815, 35.042]], "species": ["Zn", "Zn", "Zn", "Zr", "Zn", "Zn", "N", "N", "N", "Al", "Al", "Al", "N", "N", "N", "Al", "Al", "Al", "N", "N", "N", "Al", "Al", "Al", "N", "N", "N", "Al", "Al", "Al", "N", "N", "N", "Al", "Al", "Al", "N", "N", "N", "Al", "Al", "Al", "N", "N", "N", "Al", "Al", "Al", "N", "N", "N", "Al", "Al", "Al", "N", "N", "N", "Al", "Al", "Zr", "Zn", "Zn", "Zn", "Zr", "Zn", "Zr", "Zn", "Zn", "Zn", "Zr", "Zn", "Zr"], "cartesian_positions_angstrom": [[-3.912, 1.373, -14.161], [-1.521, -0.002, -14.158], [-3.91, -1.384, -14.157], [-1.558, 2.686, -12.484], [-3.114, -0.004, -12.192], [-0.005, 5.371, -12.138], [-1.553, 2.688, -10.368], [-3.106, -0.003, -10.218], [-4.659, 2.686, -10.185], [-4.652, -0.899, -9.659], [-3.109, 1.784, -9.658], [-1.558, -0.893, -9.657], [-3.094, 1.796, -7.774], [-1.556, 4.469, -7.774], [-0.01, 1.8, -7.775], [-0.0, -0.001, -7.178], [-3.106, -0.001, -7.172], [-1.553, 2.688, -7.152], [-3.106, -0.002, -5.28], [0.0, -0.0, -5.284], [-1.554, 2.689, -5.267], [0.001, 1.791, -4.676], [-1.552, 4.484, -4.676], [-3.108, 1.791, -4.676], [0.0, 1.793, -2.781], [-1.553, 4.483, -2.781], [-3.106, 1.793, -2.781], [-3.106, 0.0, -2.193], [0.0, 0.0, -2.193], [-1.553, 2.69, -2.193], [-3.106, 0.0, -0.294], [0.0, 0.0, -0.294], [-1.553, 2.69, -0.294], [0.0, 1.793, 0.294], [-1.553, 4.483, 0.294], [-3.106, 1.793, 0.294], [0.0, 1.793, 2.193], [-1.553, 4.483, 2.193], [-3.106, 1.793, 2.193], [-3.106, 0.0, 2.781], [0.0, 0.0, 2.781], [-1.553, 2.69, 2.781], [-3.106, -0.0, 4.691], [-0.0, 0.0, 4.691], [-1.552, 2.69, 4.691], [-0.0, 1.793, 5.263], [-1.553, 4.484, 5.262], [-3.106, 1.794, 5.26], [-3.105, 1.794, 7.175], [-1.552, -0.895, 7.178], [-4.658, -0.896, 7.18], [-4.655, 2.688, 7.737], [-1.557, 2.69, 7.736], [-3.105, 0.006, 7.737], [-1.526, 2.707, 9.656], [-0.03, 0.017, 9.659], [-3.108, -0.033, 9.659], [-0.003, 1.794, 10.287], [-1.555, -0.897, 10.303], [-3.108, 1.795, 10.687], [-0.788, 0.508, 12.723], [-0.724, 3.134, 12.725], [-3.14, -0.929, 12.727], [-3.103, 1.801, 14.148], [-1.548, -0.886, 14.721], [-4.656, -0.886, 15.272], [-2.327, 3.148, 16.788], [-2.327, 0.462, 16.79], [-4.651, 1.805, 16.79], [-4.656, -0.881, 18.332], [-3.102, 1.806, 18.872], [-1.55, -0.883, 19.382]]}, "structure_relaxed_in_r2scan": {"lattice_angstrom": [[0.0, 5.38, 0.0], [-4.659, -2.69, 0.0], [-0.002, 1.789, 35.029]], "species": ["Zn", "Zn", "Zn", "Zr", "Zn", "Zn", "N", "N", "N", "Al", "Al", "Al", "N", "N", "N", "Al", "Al", "Al", "N", "N", "N", "Al", "Al", "Al", "N", "N", "N", "Al", "Al", "Al", "N", "N", "N", "Al", "Al", "Al", "N", "N", "N", "Al", "Al", "Al", "N", "N", "N", "Al", "Al", "Al", "N", "N", "N", "Al", "Al", "Al", "N", "N", "N", "Al", "Al", "Zr", "Zn", "Zn", "Zn", "Zr", "Zn", "Zr", "Zn", "Zn", "Zn", "Zr", "Zn", "Zr"], "cartesian_positions_angstrom": [[-3.901, 1.376, -14.144], [-1.518, -0.005, -14.145], [-3.907, -1.379, -14.142], [-1.555, 2.688, -12.515], [-3.113, -0.01, -12.148], [-0.002, 5.377, -12.1], [-1.553, 2.689, -10.366], [-3.106, -0.0, -10.169], [-4.659, 2.689, -10.136], [-4.66, -0.893, -9.659], [-3.102, 1.792, -9.659], [-1.556, -0.9, -9.66], [-3.089, 1.798, -7.753], [-1.556, 4.465, -7.753], [-0.014, 1.804, -7.753], [-0.0, -0.0, -7.189], [-3.106, -0.001, -7.18], [-1.553, 2.69, -7.147], [-3.106, 0.0, -5.272], [-0.0, -0.001, -5.277], [-1.553, 2.69, -5.254], [0.002, 1.791, -4.684], [-1.553, 4.486, -4.684], [-3.109, 1.792, -4.684], [0.0, 1.793, -2.781], [-1.553, 4.483, -2.781], [-3.106, 1.793, -2.781], [-3.106, 0.0, -2.193], [0.0, 0.0, -2.193], [-1.553, 2.69, -2.193], [-3.106, 0.0, -0.294], [0.0, 0.0, -0.294], [-1.553, 2.69, -0.294], [0.0, 1.793, 0.294], [-1.553, 4.483, 0.294], [-3.106, 1.793, 0.294], [0.0, 1.793, 2.193], [-1.553, 4.483, 2.193], [-3.106, 1.793, 2.193], [-3.106, 0.0, 2.781], [0.0, 0.0, 2.781], [-1.553, 2.69, 2.781], [-3.106, 0.0, 4.684], [0.0, 0.001, 4.684], [-1.552, 2.69, 4.684], [0.0, 1.794, 5.27], [-1.553, 4.484, 5.268], [-3.106, 1.794, 5.267], [-3.105, 1.794, 7.17], [-1.552, -0.895, 7.172], [-4.659, -0.895, 7.176], [-4.657, 2.688, 7.755], [-1.556, 2.692, 7.755], [-3.104, 0.004, 7.755], [-1.516, 2.718, 9.655], [-0.038, 0.021, 9.655], [-3.102, -0.041, 9.655], [-0.0, 1.795, 10.33], [-1.552, -0.893, 10.347], [-3.104, 1.795, 10.678], [-0.799, 0.516, 12.713], [-0.71, 3.132, 12.71], [-3.146, -0.948, 12.71], [-3.104, 1.798, 14.109], [-1.556, -0.896, 14.721], [-4.657, -0.888, 15.299], [-2.331, 3.136, 16.776], [-2.329, 0.458, 16.775], [-4.653, 1.804, 16.774], [-4.657, -0.893, 18.345], [-3.11, 1.788, 18.853], [-1.557, -0.905, 19.355]]}}], "notes_on_the_results": {"notes": ["the search could add or remove atoms at the chemical potentials given, as if from a reservoir, and the interface energy includes what that gained; had the two crystals been their only source, with pure elements left over, the same cells would give 1.49 J/m², or less if those elements reacted in turn"]}, "run_times": ["structure search with the learned potential PET-MAD (72 atoms): 385 s on 16 vCPUs (AMD EPYC).", "r²SCAN relaxation in our DFT code (72 atoms): 242 s on 16 vCPUs (Intel Xeon).", "r²SCAN single point in our DFT code (72 atoms): 235 s on 16 vCPUs (Intel Xeon)."]}